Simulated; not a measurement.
{"formula": "In2SiTe6", "space_group": "C2/c", "property": "band gap under pressure", "method": {"name": "r²SCAN+rVV10, from cells of slightly less and more volume with the shape and atoms relaxed, at 0 K", "program": "dft", "known_error": "In our tests of r²SCAN on nine mostly stiff crystals without moments, the gap's dE/d ln V was on average 1.0 eV from the measured one and its dE/dP 7 meV per GPa, though a soft crystal's error per GPa can be many times that."}, "notes": ["The slopes leave out spin–orbit coupling, which can change them.", "The remaining notes are on the crystal's structure and ground state.", "Without spin–orbit coupling, a narrow gap in r²SCAN+rVV10 of a compound of Sb, Te, Hg or Tl can be too wide as well as too narrow."], "caution": "Some of these results are doubtful; see the notes after them.", "values": {"gap_slope_with_pressure_meV_per_GPa": -176, "gap_slope_with_log_volume_eV": 2.0, "least_direct_gap_slope_with_log_volume_eV": 0.73, "hydrostatic_bulk_modulus_GPa": 11.4}, "structure": {"cell": {"a": 14.443, "b": 13.698, "c": 7.858, "beta": 119.9}, "sites": [["In", "8f", 0.2024, 0.1084, 0.4513], ["Si", "4e", 0, 0.356, 0.25], ["Te", "8f", 0.0827, 0.0578, 0.6365], ["Te", "8f", 0.1176, 0.4469, 0.5633], ["Te", "8f", 0.1325, 0.2655, 0.1828]], "relaxed_in": "r²SCAN+rVV10", "starting_structure": "a calculated one from the Alexandria database"}, "ground_state": {"method": "r²SCAN+rVV10", "program": "dft", "energy_above_hull_meV_per_atom": 121, "band_gap_eV": 0.87, "band_gap_with_spin_orbit_eV": 0.88, "magnetic_order": "none"}, "notes_on_the_results": {"notes": ["With 2% less and more volume (steps of 0.02 in ln V), and the shape and atoms relaxed, the pressure changes by +0.23 and −0.22 GPa, which is a bulk modulus of 11.4 GPa. Each 1% of volume changes a by 0.03%, b by 0.17% and c by 0.83%, and the angles too.", "The r²SCAN+rVV10 gap changes by −40 meV when squeezed and by +40 meV when stretched, so dE/d ln V is 2.00 eV and dE/dP is −176.2 meV per GPa.", "The least direct gap changes by −16 meV when squeezed and by +13 meV when stretched, so its dE/d ln V is 0.73 eV and its dE/dP is −64.6 meV per GPa.", "A slope of under 1 eV in the volume is within the method's error, so even its sign is unsure."]}, "run_times": {"this_property": ["r²SCAN+rVV10 relaxation in a fixed cell, 7 runs (18 atoms, 75 k-points): from 32 s (4 steps) to 57 s (7 steps) on 16 vCPUs (AMD EPYC), summing to 5.2 min.", "r²SCAN+rVV10 single point with band energies, 3 runs (18 atoms, 36 k-points, bands at 31 k-points): 18 to 20 s each on 16 vCPUs (AMD EPYC), summing to 57 s.", "Together these used 99 vCPU-minutes."]}}